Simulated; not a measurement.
{"formula": "Cs4AuBrF2", "space_group": "I4/mmm", "property": "refractive index and optical absorption", "method": {"name": "r²SCAN with spin–orbit coupling, by independent particles, with the shift that would give HSE06's gap without the coupling, and without excitons, local fields or phonons", "program": "dft", "known_error": "In our tests it missed 15 measured gaps of compounds of Tl, Pb or Bi by 0.4 eV on average, mostly too low, and eight refractive indices were 4% too high."}, "notes": ["Each transition is smeared by 0.1 eV, which limits how well an onset is placed.", "The onsets share the error of HSE06's gap. In our tests on 150 semiconductors to which it gave 1 to 4 eV, HSE06 missed the measured gap by 0.3 eV on average, and was up to about 1 eV too narrow in ionic ones.", "The remaining notes are on the crystal's structure and ground state.", "In our tests on compounds of Rh, Ir, Pd, Pt or Au with oxygen or a halogen, the gap in r²SCAN+rVV10 was typically 30 to 50% narrower than HSE06's, which may itself be too wide.", "With spin–orbit coupling a gap in r²SCAN+rVV10 is usually too narrow, so it needn't be nearer the real one than the gap without."], "structure": {"cell": {"a": 8.094, "c": 9.124}, "sites": [["Cs", "8f", 0.25, 0.25, 0.25], ["Au", "2a", 0, 0, 0], ["Br", "2b", 0, 0, 0.5], ["F", "4d", 0, 0.5, 0.25]], "relaxed_in": "r²SCAN+rVV10", "starting_structure": "a calculated one from the Alexandria database"}, "values": {"refractive_index_at_long_wavelengths": 1.76, "electronic_permittivity": 3.11, "refractive_index_at_589_nm": 1.84, "refractive_index_at_589_nm_by_polarisation": {"across c": 1.83, "along c": 1.85}, "birefringence_at_long_wavelengths": 0.016, "birefringence_at_589_nm": 0.022, "abbe_number": 13, "onset_of_direct_absorption_at_1_per_μm_eV": 3.26, "onset_above_band_gap_eV": 0.06, "onset_of_direct_absorption_at_10_per_μm_eV": 3.82, "direct_absorption_at_589_nm_per_μm": 0, "efficiency_of_an_ideal_solar_cell_0.5_μm_thick_by_direct_absorption_percent": 2.4}, "ground_state": {"method": "r²SCAN+rVV10", "program": "dft", "energy_above_hull_meV_per_atom": 111, "magnetic_order": "none"}, "notes_on_the_results": {"notes": ["Every transition is moved up by 0.18 eV, which without the coupling would make the least direct gap 3.54 eV, as in HSE06. The coupling narrows r²SCAN's least direct gap by 0.33 eV, to 3.03 eV, which the shift makes 3.21 eV. It narrows r²SCAN's band gap by 0.33 eV, and the same change turns the 3.54 eV in HSE06 into 3.21 eV.", "The polarisations' onsets lie close together: their spread, from where one reaches 1 per μm to where all do, is 0.03 eV.", "Up to 10 eV, the mean ε₂, smoothed by 0.1 eV, has peaks of 3.4 at 4.2 eV and 1.9 at 8.0 eV.", "Without the coupling, by the same functional and shift, absorption would reach 1 per μm at 3.54 eV, which is at its band gap of 3.54 eV; the index at 589 nm would be 1.82; the Abbe number would be 14.2; a film's efficiency would be 1.1%."]}, "run_times": {"this_property": ["r²SCAN single point, 2 runs (8 atoms): 6 s (32 k-points) and 8 s (5×5×5 k-mesh) on 4 vCPUs (Intel Xeon).", "r²SCAN single point with band energies, 2 runs (8 atoms, 32 k-points): 6 s (bands at 3 k-points) and 12 s (bands at 39 k-points) on 4 vCPUs (Intel Xeon).", "HSE06 single point with band energies (8 atoms, 16 k-points, bands at 2 k-points): 8 s on 16 vCPUs (Intel Xeon).", "r²SCAN+SOC single point with band energies (8 atoms, 32 k-points, with a search for the band edges over many further k-points): 9 s on 16 vCPUs (Intel Xeon).", "r²SCAN+SOC single point with independent-particle optics (8 atoms, 5×5×5 k-mesh, 20×20×20 k-mesh for the optics, 178 bands): 38 min on 16 vCPUs (Intel Xeon).", "r²SCAN single point with independent-particle optics (8 atoms, 5×5×5 k-mesh, 20×20×20 k-mesh for the optics, 89 bands): 73 s on 16 vCPUs (Intel Xeon).", "r²SCAN single point with independent-particle optics (8 atoms, 75 k-points, 89 bands, k·p interpolation between the k-points): 26 s on 4 vCPUs (Intel Xeon).", "Together these used 10 vCPU-hours."]}}